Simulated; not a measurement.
{"formula": "CaSn2S5", "space_group": "Pmmn", "property": "band gap", "method": {"name": "HSE06, without phonons or spin–orbit coupling, but for the values that name the coupling", "program": "dft", "known_error": "In our tests on 150 semiconductors to which it gave 1 to 4 eV, HSE06 missed the measured gap by 0.3 eV on average, and was up to about 1 eV too narrow in ionic ones."}, "notes": ["The change that spin–orbit coupling makes to the gap is from HSE06 made self-consistent with it."], "caution": "The crystal's structure or ground state is in some doubt; see the notes after the results.", "structure": {"origin_choice": 2, "cell": {"a": 3.815, "b": 17.381, "c": 6.462}, "sites": [["Ca", "2a", 0.25, 0.25, 0.0327], ["Sn", "4e", 0.25, 0.6245, 0.4892], ["S", "2b", 0.25, 0.75, 0.303], ["S", "4e", 0.25, 0.066, 0.6835], ["S", "4e", 0.25, 0.6396, 0.8456]], "relaxed_in": "r²SCAN+rVV10", "starting_structure": "a calculated one from the Alexandria database"}, "values": {"band_gap_eV": 2.2, "gap_type": "direct", "valence_top_at": "Γ", "conduction_bottom_at": "Γ", "least_direct_gap_eV": 2.2, "band_gap_with_spin_orbit_eV": 2.19, "least_direct_gap_with_spin_orbit_eV": 2.19}, "ground_state": {"method": "r²SCAN+rVV10", "program": "dft", "energy_above_hull_meV_per_atom": 125, "band_gap_eV": 1.58, "band_gap_with_spin_orbit_eV": 1.57, "magnetic_order": "none"}, "notes_on_the_results": {"notes": ["The remaining notes are on the crystal's structure and ground state.", "Another structure of this formula, one from the Materials Project in space group Pbam, lies 48 meV per atom below the crystal."]}, "run_times": {"this_property": ["HSE06 single point with band energies (16 atoms, 24 k-points, bands at 4 k-points): 25 s on 16 vCPUs (AMD EPYC).", "HSE06 single point (16 atoms, 15 k-points): 10 s on 16 vCPUs (AMD EPYC).", "HSE06+SOC single point (16 atoms, 15 k-points): 53 s on 16 vCPUs (AMD EPYC).", "Together these used 23 vCPU-minutes."]}}